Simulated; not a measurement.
{"formula": "ScAlIrO6", "space_group": "P-31c", "property": "electric field gradients and quadrupole couplings", "method": {"name": "r²SCAN", "program": "dft", "known_error": "These runs use the DFT code's usual PAW data, as the ground state did."}, "notes": ["The gradients are for atoms at rest. Vzz is the tensor's principal value of largest size. A coupling is the size of eQVzz/h, for the isotope's tabulated quadrupole moment Q (Stone, IAEA, INDC(NDS)-0833, 2021).", "Spin–orbit coupling is left out, which can move the gradients at and beside Ir. In our tests it moved some heavy elements' by next to nothing, and Bi's in Bi₂Se₃ by over half.", "The gradient at Ir depends on how its open d shell is filled, which spin–orbit coupling, left out here, can change. In our tests on four salts of Fe with nearly degenerate d orbitals, the splittings were mostly 1.6 to 3 times too large.", "The remaining notes are on the crystal's structure and ground state.", "With spin–orbit coupling a gap in r²SCAN is usually too narrow, so it needn't be nearer the real one than the gap without.", "The magnetic orders were compared without spin–orbit coupling, which is strong on Ir, and can change which is lowest.", "r²SCAN can choose the wrong magnetic order, or give one to a crystal that really has none."], "caution": "The crystal's structure or ground state is in some doubt; see the notes after the results.", "values": {"sites": {"Sc": {"Vzz_1e21_V_per_m2": -0.92, "asymmetry": 0.12, "isotope": "45Sc", "quadrupole_coupling_size_MHz": 4.87, "highest_NQR_line_MHz": 1.04}, "Al": {"Vzz_1e21_V_per_m2": 0.36, "asymmetry": 0.28, "isotope": "27Al", "quadrupole_coupling_size_MHz": 1.29, "highest_NQR_line_MHz": 0.382}, "Ir": {"Vzz_1e21_V_per_m2": 5.87, "asymmetry": 0.05, "Vzz_axis": "along c", "isotope": "191Ir", "quadrupole_coupling_size_MHz": 116, "highest_NQR_line_MHz": 58.0}, "O": {"Vzz_1e21_V_per_m2": 6.82, "asymmetry": 0.17, "isotope": "17O", "quadrupole_coupling_size_MHz": 4.22, "highest_NQR_line_MHz": 1.26}}}, "structure": {"cell": {"a": 4.949, "c": 9.062}, "sites": [["Sc", "2b", 0, 0, 0], ["Al", "2c", "1/3", "2/3", 0.25], ["Ir", "2d", "2/3", "1/3", 0.25], ["O", "12i", 0.005, 0.3534, 0.1365]], "relaxed_in": "r²SCAN", "starting_structure": "a calculated one from the Alexandria database"}, "ground_state": {"method": "r²SCAN", "program": "dft", "energy_above_hull_meV_per_atom": 56, "magnetic_order": "antiferromagnetic", "kind_of_order_is_decided_in_this_method": null}, "notes_on_the_results": {"notes": ["Among the atoms of Ir, Vzz lies along 2 different directions.", "By Löwdin's projections in the DFT code, Ir's d orbitals hold 6.56 electrons, and dxy + dx²−y² − (dxz + dyz)/2 − dz² is −0.07, with z along the axis of Vzz. These counts move charge from anions to cations, so they compare only between sites with like neighbours, and to about 0.03 electron. A positive imbalance makes Vzz more positive, but uneven p orbitals, which aren't counted, often outweigh it.", "The gradient at Ir is less sure than the known error says.", "The gradients are those of the magnetic state, whose order, uneven filling of the orbitals or slight distortion can give a site a gradient or an asymmetry that the structure's symmetry forbids. Where it makes a site's atoms differ, the largest is given. Vzz runs from +6.51 to +6.82 at O. An NQR line leaves out the hyperfine field of that order, which would split it.", "The remaining notes are on the crystal's structure and ground state.", "The magnetic order is undecided, since the states that were compared may fill their orbitals differently.", "The ground state's band edges weren't searched for again with spin–orbit coupling, so its gap with that may be too wide.", "Without a U, the gap in r²SCAN of a compound with moments on an open d shell can be several times too narrow.", "We don't give a verdict on whether the magnetic order is decided, which is in doubt."]}, "run_times": {"this_property": ["r²SCAN single point with electric field gradients (72 atoms, 64 k-points, spin-polarised): 4.3 min on 16 vCPUs (Intel Xeon).", "r²SCAN single point (72 atoms, 64 k-points, spin-polarised): 4.8 min on 16 vCPUs (AMD EPYC).", "Together these used 2.4 vCPU-hours."]}}